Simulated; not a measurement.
{"formula": "Cs2OsO5", "space_group": "Fmm2", "property": "relaxed structure and formation energy", "method": {"name": "r²SCAN+rVV10", "program": "dft"}, "notes": ["A learned potential took the relaxation's first steps, and DFT finished it. No distortion of lower symmetry was looked for, except any that an order of spins or orbitals brings, so the crystal may be unstable against one.", "The values with spin–orbit coupling rest on a further run, with no atom moved. All the others leave it out.", "The hull is built from a list of measured and predicted phases of these elements, in the same method. Most of those were relaxed by a learned potential and then loosely by DFT, which in a few left the potential's cell as it was.", "In our tests the cohesive energies of 22 transition metals missed by 0.4 eV per atom on average, and a compound carries its elements' errors in proportion.", "A label such as O1 counts that element's sites, in the structure's order.", "The formation energy is relative to bcc Cs, hcp Os and O₂ molecules.", "The gap in r²SCAN+rVV10 is typically 20 to 30% too narrow, by our tests."], "values": {"formation_energy_eV_per_atom": -1.511, "energy_above_hull_meV_per_atom": 32, "cohesive_energy_eV_per_atom": 4.56, "band_gap_eV": 2.09, "gap_is_direct": false, "least_direct_gap_eV": 2.24, "density_g_per_cm3": 4.84, "volume_Å3_per_atom": 22.97, "magnetic_order": "none", "formation_energy_with_spin_orbit_eV_per_atom": -1.51, "band_gap_with_spin_orbit_eV": 2.02, "least_direct_gap_with_spin_orbit_eV": 2.15, "dimensions_of_bonding": 3, "is_polar": true, "nearest_neighbours_Å": {"Os–O": 1.74, "Cs–O": 2.94}, "neighbours": {"Cs": "10 O (8 at 2.94 to 3.34 and 2 at 3.78 Å)", "Os": "5 O (1 at 1.74, 2 at 1.77 and 2 at 1.81 Å) [OsO₅ trigonal bipyramid]", "O1": "1 Os at 1.74 Å and 4 Cs at 3.34 Å", "O2": "1 Os at 1.81 Å and 4 Cs (2 at 3.08 and 2 at 3.14 Å)", "O3": "1 Os at 1.77 Å and 4 Cs (2 at 2.94 and 2 at 3.78 Å)"}, "shortest_distances_of_other_pairs_Å": {"Cs–Os": 3.88}, "lowest_mixture_of_other_formulas": [{"formula": "Cs3OsO5", "space_group": "Cmcm", "share_of_atoms": 0.544, "formation_energy_eV_per_atom": -1.639, "structure_is_by_analogy": true}, {"formula": "Cs2Os2O9", "space_group": "P1", "share_of_atoms": 0.419, "formation_energy_eV_per_atom": -1.355, "structure_is_from": "our own calculations"}, {"formula": "Cs(O2)4", "space_group": "Immm", "share_of_atoms": 0.036, "formation_energy_eV_per_atom": -0.417, "structure_is_by_analogy": true}], "energy_above_that_mixture_meV_per_atom": -36}, "structure": {"cell": {"a": 8.793, "b": 10.019, "c": 8.343}, "sites": [["Cs", "8b", 0.25, 0.25, 0], ["Os", "4a", 0, 0, 0.2613], ["O", "4a", 0, 0, 0.4701], ["O", "8c", 0, 0.1806, 0.245], ["O", "8d", 0.1815, 0, 0.1692]], "relaxed_in": "r²SCAN+rVV10", "before_relaxation": {"source": "a calculated one from the Alexandria database", "space_group": "Fmm2", "cell": {"a": 8.999, "b": 10.309, "c": 8.841}, "sites": [["Cs", "8b", 0.25, 0.25, 0], ["Os", "4a", 0, 0, 0.2461], ["O", "4a", 0, 0, 0.4469], ["O", "8c", 0, 0.1788, 0.2381], ["O", "8d", 0.1758, 0, 0.1504]]}}, "notes_on_the_results": {"notes": ["The crystal lies 32 meV per atom above another structure of this formula, one built by analogy with a form of K₂OsO₅, in space group P6_3/m. That structure has a formation energy of −1.543 eV per atom and 20.6 Å³ per atom, and is listed with 48 atoms in its primitive cell. On its own mesh of k-points, that structure's gap is 2.3 eV in r²SCAN+rVV10.", "The relaxed crystal is itself among the listed phases, one from Alexandria.", "No moments survive from a start with parallel spins.", "The band gap is indirect, from the zone-boundary point k = (0, 1, 0) to the zone-boundary point k = (0, 0, 1). The least direct gap lies at the zone-boundary point k = (0, 0, 1). Here k is in the reciprocal axes of the conventional cell."], "on_the_method": {"known_error": "On compounds with a large volume per atom in our tests, it missed measured formation enthalpies by 0.06 eV per atom and volumes by 1.7% on average. Its competing phases and elements may have used any of our builds. Put on one zero, their energies agreed within 0.13 meV per atom in nine of ten, but about one magnetic run in fifty ended in another state."}}, "run_times": {"relaxation_and_ground_state": ["The learned potential PET-MAD, first guess at the structure, which DFT may not use (8 atoms): 11 s on 4 vCPUs (Intel Xeon).", "r²SCAN+rVV10 single point, 3 runs (8 atoms): from 7 s (32 k-points) to 20 s (4×4×4 k-mesh, spin-polarised) on 4 vCPUs (Intel Xeon), summing to 41 s.", "r²SCAN+rVV10 relaxation (8 atoms, 4×4×4 k-mesh, 7 steps): 21 s on 4 vCPUs (Intel Xeon).", "r²SCAN+rVV10 single point with band energies, 3 runs (8 atoms, 4×4×4 k-mesh): from 11 s (bands at 26 k-points) to 19 s (bands at 87 k-points) on 4 vCPUs (Intel Xeon), summing to 41 s.", "r²SCAN+rVV10+SOC single point with band energies (8 atoms, 32 k-points, bands at 11 k-points): 3 s on 16 vCPUs (AMD EPYC).", "Together these used 8.4 vCPU-minutes."]}}